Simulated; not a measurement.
{"material": "amorphous Hf₈₃Pb₁₂Si₅ oxide", "nominal_atomic_percent": {"Hf": 28.82, "O": 65.28, "Pb": 4.17, "Si": 1.74}, "how_its_cells_were_made": "The learned potential PET-MAD-S 1.6 cooled 6 melts of about 101 atoms (starting temperature 4300 to 4500 K) at 95 to 99 K/ps, with its pressure corrected to DFT's, to 45% of their starting temperature, and then to 300 K in a few ps. VASP, in r²SCAN+rVV10 without spin, then relaxed each glass's atoms and volume at 0 K. Springs kept the hot anions from pairing. So fast a quench leaves more disorder than a real glass has, and the composition may really crystallise or unmix.", "cell": "Number 2 of 6. One cell's values scatter about the glass's.", "atoms_in_the_cell": {"Hf": 29, "O": 66, "Pb": 4, "Si": 2}, "structure": {"method": "A learned potential's quench, last relaxed in r²SCAN+rVV10 by our DFT code.", "cubic_cell_side_angstrom": 10.97, "positions_angstrom": {"Hf": [[8.27, 8.24, 2.33], [8.3, 7.19, 9.86], [1.07, 3.02, 9.69], [3.96, 0.3, 8.7], [1.12, 0.5, 2.64], [5.95, 8.14, 5.5], [6.89, 10.17, 10.58], [3.26, 6.07, 3.97], [5.16, 7.53, 1.65], [3.92, 4.18, 1.39], [9.62, 1.82, 3.74], [2.19, 5.75, 10.2], [5.83, 3.54, 4.01], [1.02, 3.96, 4.4], [8.61, 6.16, 4.8], [9.15, 9.91, 5.28], [5.17, 6.73, 9.18], [8.55, 1.78, 0.92], [0.18, 7.07, 3.25], [7.96, 4.85, 1.75], [3.08, 8.41, 7.45], [6.46, 0.09, 2.85], [10.28, 9.97, 0.4], [2.72, 9.02, 0.13], [3.45, 3.85, 6.84], [9.02, 2.83, 6.7], [9.26, 4.03, 9.71], [6.7, 4.8, 7.0], [3.45, 9.24, 3.93]], "O": [[3.62, 7.98, 5.54], [7.0, 6.53, 6.12], [0.26, 5.0, 9.71], [2.88, 9.55, 9.14], [5.47, 1.56, 3.97], [4.49, 2.43, 0.44], [8.98, 5.65, 10.93], [4.93, 4.88, 8.0], [0.04, 9.56, 9.56], [9.29, 3.35, 2.18], [10.69, 0.11, 4.28], [7.74, 3.44, 0.05], [2.31, 5.25, 5.63], [1.29, 10.24, 0.98], [4.38, 7.83, 10.77], [6.67, 0.77, 0.91], [7.87, 3.36, 8.33], [3.06, 6.75, 8.65], [7.0, 3.08, 5.88], [3.71, 9.08, 1.97], [3.77, 4.04, 3.43], [10.51, 3.0, 8.1], [5.9, 0.07, 9.03], [1.6, 7.37, 0.15], [6.99, 6.74, 1.31], [4.06, 10.83, 10.95], [10.08, 9.93, 7.07], [2.65, 1.44, 1.77], [5.96, 4.14, 2.0], [5.11, 7.91, 7.53], [8.71, 0.16, 10.52], [3.68, 6.14, 1.88], [2.26, 4.1, 8.43], [1.43, 5.38, 3.01], [2.47, 1.47, 9.93], [7.79, 1.64, 2.92], [8.64, 8.73, 0.22], [10.14, 0.65, 1.76], [4.36, 5.2, 10.55], [2.32, 10.82, 4.15], [0.66, 2.37, 3.2], [7.56, 4.73, 3.85], [1.02, 8.21, 7.39], [8.17, 10.08, 3.35], [10.24, 3.16, 5.13], [7.36, 7.64, 4.0], [2.14, 2.73, 5.66], [10.35, 8.63, 2.04], [1.99, 7.79, 3.66], [9.22, 6.34, 2.67], [8.71, 1.07, 5.6], [4.9, 7.3, 3.69], [5.01, 4.62, 5.54], [6.62, 8.28, 9.71], [8.85, 4.93, 6.55], [6.43, 9.28, 1.57], [9.86, 8.07, 4.66], [10.69, 5.7, 4.79], [4.13, 2.07, 7.64], [10.24, 2.57, 10.64], [5.36, 9.87, 4.27], [7.09, 5.85, 8.92], [7.33, 9.5, 6.05], [9.63, 7.63, 8.43], [2.12, 3.95, 0.27], [3.59, 10.4, 6.9]], "Pb": [[5.71, 3.15, 9.62], [1.47, 0.64, 6.14], [6.08, 0.72, 6.17], [0.3, 5.81, 7.17]], "Si": [[10.68, 8.88, 8.13], [3.38, 1.27, 0.38]]}}, "density": {"method": "The volume that VASP's r²SCAN+rVV10 gave after the learned potential's quench.", "known_error": "It was 4% from the measured density (root mean square) in 45 oxide glasses and dense films.", "g_per_cm3": 8.95}, "thermal_conductivity": {"method": "Calculated by the harmonic theory of Allen and Feldman, in r²SCAN+rVV10 without spin, by our plane-wave PAW DFT code. That relaxed the cell's atoms again at its volume, to 0.003 eV/Å, and found its force constants by perturbation theory, at 500 eV and Γ. They were interpolated to 4×4×4 wavevectors, with the long-ranged forces of the Born charges. A mode's diffusivity sums its couplings to the others by the heat flux, and we gave that sum's delta function a Gaussian's standard deviation of 1.1 meV, which is four spacings of the lower half of the modes. The modes have Bose–Einstein statistics, and the structure is frozen at every temperature. Anharmonicity, the long free paths of sound waves, any electrons' heat and a film's interfaces are left out.", "known_error": "It usually reads low, and it failed its check on films. For about 55 bulk oxide glasses at room temperature, it gave a median 0.8 of the measured value, and 0.65 to 1.1 for eight in ten. About a quarter of those were measured as diffusivities, which we multiplied by our own heat capacities. For 19 oxide and nitride films the median was 0.8 too, but that range was 0.5 to 1.6, and it predicted the changes between one laboratory's films no better than assuming none. In–Zn and In–Ga–Zn oxides read 0.45 to 0.75, and no oxide of Hf or Zr could be checked. Other temperatures are nearly unchecked, and the cold values can be much lower still, as Si₃N₄'s was at 100 K.", "at_300_k_w_per_m_k": 0.714, "along_x_y_and_z_at_300_k_w_per_m_k": [0.738, 0.691, 0.712], "by_temperature_w_per_m_k": {"100 K": 0.343, "150 K": 0.477, "200 K": 0.582, "250 K": 0.659, "300 K": 0.714, "400 K": 0.782, "500 K": 0.82, "600 K": 0.843}}, "dielectric_response": {"method": "Perturbation theory in r²SCAN+rVV10 by our DFT code, on a shifted 2×2×2 mesh, with the ions' part from the harmonic modes at Γ. One soft mode can dominate that part in a cell.", "known_error": "These weren't themselves checked against measurements. In 356 oxide cells both constants were a median 2% above those of a method in VASP, whose static constant erred by about 25% against measured oxides. That one was 1.6 to 1.8 times too high for five of nine films with much La or Zr, and only 0.4 to 0.6 of the four highest measured constants, those of Nb₂O₅, SrTa₂O₆, LaLuO₃ and a bismuth borate.", "electronic_dielectric_constant": 4.34, "static_dielectric_constant": 19.6, "mean_born_charges_e": {"Hf": 4.95, "O": -2.48, "Pb": 3.25, "Si": 3.67}}, "run_times": ["r²SCAN+rVV10 relaxation, perturbation theory with a field and Allen–Feldman sums in our DFT code (101 atoms): 817 s on 16 vCPUs (AMD EPYC)."]}